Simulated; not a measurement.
{"formula": "Na2AlSi3O8(OH)", "space_group": "P-1", "property": "band gap under pressure", "method": {"name": "r²SCAN, from cells of slightly less and more volume with the shape and atoms relaxed, at 0 K", "program": "dft", "known_error": "In our tests of r²SCAN on nine mostly stiff crystals without moments, the gap's dE/d ln V was on average 1.0 eV from the measured one and its dE/dP 7 meV per GPa, though a soft crystal's error per GPa can be many times that."}, "notes": ["The remaining notes are on the crystal's structure and ground state.", "The gap in r²SCAN is typically 20 to 30% too narrow, by our tests."], "structure": {"cell": {"a": 7.184, "b": 7.265, "c": 8.646, "alpha": 80.21, "beta": 79.17, "gamma": 64.34}, "sites": [["Na", "2i", 0.1151, 0.215, 0.0545], ["Na", "2i", 0.2615, 0.4132, 0.4429], ["Al", "2i", 0.4545, 0.8038, 0.8528], ["H", "2i", 0.0866, 0.4337, 0.7498], ["Si", "2i", 0.0823, 0.0941, 0.6939], ["Si", "2i", 0.3068, 0.9453, 0.3636], ["Si", "2i", 0.3934, 0.4021, 0.813], ["O", "2i", 0.0266, 0.331, 0.6472], ["O", "2i", 0.126, 0.9558, 0.269], ["O", "2i", 0.1397, 0.4997, 0.8195], ["O", "2i", 0.2018, 0.9977, 0.8502], ["O", "2i", 0.2309, 0.9543, 0.5504], ["O", "2i", 0.3649, 0.1334, 0.2869], ["O", "2i", 0.4567, 0.2371, 0.9653], ["O", "2i", 0.4771, 0.5764, 0.7958], ["O", "2i", 0.4942, 0.278, 0.6524]], "relaxed_in": "r²SCAN", "starting_structure": "a measured one from the Crystallography Open Database"}, "values": {"gap_slope_with_pressure_meV_per_GPa": 72.4, "gap_slope_with_log_volume_eV": -3.87, "least_direct_gap_slope_with_log_volume_eV": -3.98, "hydrostatic_bulk_modulus_GPa": 53.4}, "ground_state": {"method": "r²SCAN", "program": "dft", "energy_above_hull_meV_per_atom": 0, "band_gap_eV": 5.39, "magnetic_order": "none"}, "notes_on_the_results": {"notes": ["With 2% less and more volume (steps of 0.02 in ln V), and the shape and atoms relaxed, the pressure changes by +1.12 and −1.02 GPa, which is a bulk modulus of 53.4 GPa. Each 1% of volume changes a by 0.22%, b by 0.28% and c by 0.45%, and the angles too.", "The r²SCAN gap changes by +78 meV when squeezed and by −76 meV when stretched, so dE/d ln V is −3.87 eV and dE/dP is 72.4 meV per GPa.", "The least direct gap changes by +80 meV when squeezed and by −79 meV when stretched, so its dE/d ln V is −3.98 eV and its dE/dP is 74.5 meV per GPa."]}, "run_times": {"this_property": ["r²SCAN relaxation in a fixed cell, 11 runs (32 atoms, 120 k-points): from 30 s (3 steps) to 62 s (7 steps) on 16 vCPUs (AMD EPYC), summing to 8.6 min.", "r²SCAN single point with band energies, 3 runs (32 atoms, 36 k-points): from 13 s (bands at 50 k-points) to 14 s (bands at 54 k-points) on 16 vCPUs (AMD EPYC), summing to 40 s.", "Together these used 2.5 vCPU-hours."]}}